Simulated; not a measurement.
{"formula": "RbSrPS4", "space_group": "P2_1/m", "property": "orbital make-up of the electronic states", "method": {"name": "r²SCAN+rVV10, with Löwdin's projections of the states", "program": "our DFT code", "known_error": "In our tests on 61 crystals, our DFT code and VASP agreed within 0.05 eV on a centre and 1 point on a share nine times in ten, but another choice of orbitals often changes a share by 10 to 60% of itself, and typically moves a centre by 0.1 eV, or by 0.3 for an early metal's d and 0.7 for a metal's p."}, "notes": ["Our DFT code projects the states on free atoms' orbitals, made orthogonal by Löwdin's method, and our own script averages over energy, so counts and shares are approximate.", "A shell's centre is the mean energy of the middle 80% of its filled states, over all its element's atoms, and its marks are the means around their 10% and 90% points. Its count includes its share of the bonds, so a formally empty shell has one too.", "Energies are from the valence-band top, and states are counted down to −17 eV. A shell may have gaps between its marks, so its centre is a mean and needn't be a level. Weight in a distant band can pull a mark far out, and the centre too.", "The shares of the highest filled and the lowest empty state are means over any states that are degenerate with them. Those within 0.3 eV can differ, since a flatter band nearby can outweigh that state.", "The empty d shell of Sr is projected on for the shares, and not for the counts.", "The d shell of Sr is wide enough to take in part of the neighbours' states, so its weight in the filled states can be too high.", "These states are calculated without spin–orbit coupling, which would split Rb 4p.", "The remaining notes are on the crystal's structure and ground state.", "The gap in r²SCAN+rVV10 is typically 20 to 30% too narrow, by our tests."], "caution": "Some of these results are doubtful; see the notes after them.", "structure": {"cell": {"a": 6.492, "b": 6.689, "c": 9.025, "beta": 108.52}, "sites": [["Rb", "2e", 0.1984, 0.25, 0.4222], ["Sr", "2e", 0.2755, 0.25, 0.9597], ["P", "2e", 0.6905, 0.25, 0.8031], ["S", "2e", 0.8565, 0.25, 0.0392], ["S", "2e", 0.8927, 0.25, 0.6713], ["S", "4f", 0.5072, 0.5045, 0.2428]], "relaxed_in": "r²SCAN+rVV10", "starting_structure": "a calculated one from the Alexandria database"}, "values": {"filled_shells": {"Rb 4p": {"electrons_per_atom": 6.0, "centre_eV": -10.02, "lower_mark_eV": -10.1, "upper_mark_eV": -9.9}, "P 3p": {"electrons_per_atom": 2.8, "centre_eV": null, "lower_mark_eV": null, "upper_mark_eV": -4.3}, "S 3p": {"electrons_per_atom": 4.9, "centre_eV": -1.9, "lower_mark_eV": -5.2, "upper_mark_eV": -0.4}}, "shares_within_0.3_eV_of_the_valence_band_top_percent": {"S 3p": 95, "Sr 4d": 3, "the rest": 2}, "shares_within_0.3_eV_of_the_conduction_band_bottom_percent": {"S 3p": 41, "Sr 4d": 9, "P 3p": 2, "the rest": 49}, "shares_of_the_highest_filled_state_percent": {"S 3p": 97, "Sr 4d": 2, "the rest": 1}, "shares_of_the_lowest_empty_state_percent": {"S 3p": 40, "Sr 4d": 11, "the rest": 48}}, "ground_state": {"method": "r²SCAN+rVV10", "program": "our DFT code", "energy_above_hull_meV_per_atom": 0, "magnetic_order": "none"}, "notes_on_the_results": {"notes": ["Part of P 3p lies far down, among the s bands, which pull its lower mark down to −12.4 eV, and can pull its centre too, which comes out at −7.47 eV, so neither is given as a value.", "The highest energy at which Rb 4p holds most of the states is −9.91 eV, and the next band begins 1.85 eV above that.", "The rest of the states lies in shells that aren't named, such as most elements' outer s, or in no orbital, as between the atoms. At the conduction-band bottom it is so large that the named shells are a poor description. Most metals' empty p shells aren't projected on, so their neighbours' counts and shares take in part of that weight."]}, "run_times": {"this_property": ["Our DFT code, r²SCAN+rVV10 single point with density of states, 2 runs (14 atoms, 48 k-points, 567-point k-mesh for the density of states): 21 to 81 s each on 16 vCPUs.", "Of these, the runs added for the analysis of the shells (methods run: r²SCAN+rVV10) used 5.6 vCPU-minutes.", "Of these, the runs added for the analysis of the band edges (methods run: r²SCAN+rVV10) used 22 vCPU-minutes.", "A calculation may also rest on runs that weren't added for it."]}}